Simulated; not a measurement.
{"subject": "Diffusion of one Ni adatom at an A step (with a square microfacet) of Ni(111)", "series": ["Adatoms at an A step (with a square microfacet) of Ni(111), in which the adatom changes", "Ni adatoms at an A step (with a square microfacet) of metals' close-packed faces, in which the substrate's metal changes", "Metals' own adatoms at an A step (with a square microfacet) of metals' close-packed faces, in which the metal changes"], "substrate": "The cell has Ni₈₀ and one adatom, in 10.05 × 10.36 Å at 90°, and is 24.1 Å high. It was cut from the fcc crystal (a = 3.554 Å in RPBE), with close-packed rows along x, and its lowest 40 atoms are held. The slab is the vicinal (3 2 2) face, whose straight steps have no kinks and lie only four or five rows apart. In RPBE the slab's moments of over 0.3 μB are all parallel. The clean slab was relaxed in each semilocal method, also from one random shake, which found nothing lower by over 0.02 eV. No other reconstruction was tried, whatever the real face does.", "method": {"RPBE": "Plane-wave PAW in the DFT code, with a cutoff of 420 eV (the middle of a smooth one), 3 × 3 k-points centred on Γ, Gaussian smearing of 0.15 eV extrapolated to zero, and a dipole correction. Spin is collinear, with a free moment. Each site and saddle is converged to 0.03 eV/Å on DFT's own forces, and each saddle's DFT curvature along its path is negative or nearly zero, unless a doubt says otherwise. Forces had an SCF tolerance of 1e-6 eV an atom, which is looser than the default. Each energy had the default, and the program's search for lower electronic states. In a magnetic slab that search keeps the order of the slab's moments.", "r²SCAN+rVV10": "Converged in the same way at its own lattice constant (-2.5%), with a cutoff of 510 eV. Its points began at RPBE's, and it had no search of its own for other sites or paths.", "search": "The learned potential PET-OMat-S v1.0.0, corrected to this case's 48 RPBE points, proposed the structures. From 17 unlike places it found 6 sites and traced 3 paths between sites, and 3 exchanges with one surface atom, of which DFT followed the lowest if it came within about 0.6 eV of the hops. Every energy here is DFT's, but which sites a saddle joins, and the stability of each point in other directions, rest on that corrected potential.", "left_out": "The energies have no zero-point or thermal part, and no spin–orbit coupling. The cell is neutral, and the surface has no defects but those named."}, "known_errors": ["Against 5 measured barriers along steps, r²SCAN+rVV10's median error is 35% (0.27 eV), and against 10 measured Ehrlich–Schwoebel barriers it is 0.15 eV (120% of their mean size), with 0.68 eV the worst. PBEsol's are 39% and 136%, and RPBE's 30% and 98%. Always guessing the median measured value would err by 18% and 0.05 eV (44%), so both miss our marks. It was noticed afterwards that one measured descent probably counts from a trap at the step's brink. Counted so, r²SCAN+rVV10's median error falls to 0.10 eV (85%), which still misses. Real steps have kinks, at which descent can be easier. On flat faces, mostly of metals, r²SCAN+rVV10's barriers have a median error of 26% against 87 measurements, which misses our mark of 20%.", "Against 26 measured adsorption energies of metal atoms, nearly all on metals, r²SCAN+rVV10's median error is 26% (0.53 eV; always guessing the measured median gives 15%), and it binds too strongly in 21. That misses our mark of 10%.", "A harder search from other starts, begun on another potential, was made for 7 random cases of this sort (1 slower one had not ended, and may do worse). It changed none of 27 barriers by over 0.03 eV, and 1 more had a value in only one of the searches. Rearranged structures are only met by chance, and it met one over 0.1 eV below the usual search's lowest in none of those cases.", "In 4 random cases at steps, one more layer with a finer k-mesh and more vacuum changed barriers by a mean of 0.02 eV (4% of their mean size) and at most 0.05 eV, and adsorption energies by a mean of 0.01 eV (1% or less of their mean size) and at most 0.01 eV. It changed one case's Ehrlich–Schwoebel barriers by more, from +0.09 to -0.06 eV by a hop, and from -0.07 to -0.16 by exchange. Wider terraces weren't tried. "], "meanings": "An adsorption energy is from the clean slab and the free atom, and is negative where the atom binds. The terrace's hop runs along the step, between the first and second rows behind the edge's own. A barrier for descending counts from the lowest site at the brink, or from the terrace's if the brink has none. An Ehrlich–Schwoebel barrier is the descent's saddle less that of the terrace's hop. In an exchange the adatom takes the place of an atom of the edge, and pushes it out to the step's foot. Exchange on the terrace and along the foot isn't covered, though on some (100) faces it is the terrace's easier move.", "energies_eV": {"barrier for hopping on the terrace": {"RPBE": 0.096, "r²SCAN+rVV10": 0.13}, "barrier for hopping along the step's foot": {"RPBE": 0.413, "r²SCAN+rVV10": 0.495}, "barrier for descending by a hop": {"RPBE": 0.578, "r²SCAN+rVV10": 0.553}, "Ehrlich–Schwoebel barrier, by a hop": {"RPBE": 0.478, "r²SCAN+rVV10": 0.55}, "barrier for descending by exchange": {"RPBE": 0.406, "r²SCAN+rVV10": 0.349}, "Ehrlich–Schwoebel barrier, by exchange": {"RPBE": 0.307, "r²SCAN+rVV10": 0.346}, "energy at the step's foot, from the terrace": {"RPBE": -0.807, "r²SCAN+rVV10": -1.018}, "adsorption energy at the step's foot": {"RPBE": -3.874, "r²SCAN+rVV10": -4.57}}, "rates_per_second": {"about": "At 25, 100, 250 and 400 °C, for crossing one copy of that saddle from the site that its barrier counts from, by transition-state theory with no tunnelling or recrossing. Every method takes RPBE's prefactors, which treat the adatom alone, on a held slab, as a quantum harmonic oscillator. The prefactors haven't been checked against measurements, and an error of 0.1 eV in a barrier changes a rate 49-fold at 25 °C and 5.6-fold at 400 °C.", "hopping on the terrace": {"prefactor": "2.3e12, 2.3e12, 2.3e12, 2.3e12 (from vibrations of 3.0, 3.0 and 6.2 THz at the site, and 3.9 and 6.3 THz across the saddle)", "RPBE": "5.5e10, 1.2e11, 2.7e11, 4.4e11", "r²SCAN+rVV10": "1.5e10, 4.0e10, 1.3e11, 2.4e11"}, "hopping along the step's foot": {"prefactor": "4.7e12, 4.6e12, 4.6e12, 4.6e12 (from vibrations of 3.9, 4.3 and 5.7 THz at the site, and 3.4 and 6.2 THz across the saddle)", "RPBE": "4.9e5, 1.2e7, 4.8e8, 3.7e9", "r²SCAN+rVV10": "2.0e4, 9.6e5, 7.8e7, 9.0e8"}, "descending by a hop": {"prefactor": "2.6e12, 2.6e12, 2.6e12, 2.6e12 (from vibrations of 2.8, 3.3 and 6.3 THz at the site, and 3.7 and 6.0 THz across the saddle)", "RPBE": "4.4e2, 4.1e4, 7.0e6, 1.2e8", "r²SCAN+rVV10": "1.2e3, 8.8e4, 1.2e7, 1.9e8"}, "descending by exchange": {"prefactor": "2.3e12, 2.3e12, 2.3e12, 2.3e12 (assumed to be that for hopping on the terrace, so these rates may be tenfold off or more)", "RPBE": "3.1e5, 7.5e6, 2.8e8, 2.1e9", "r²SCAN+rVV10": "2.9e6, 4.4e7, 9.9e8, 5.6e9"}}, "sites_and_saddles_in_RPBE": {"terrace site": {"nearest_neighbours_A": "3 Ni at 2.33", "distance_beyond_the_edge's_row_A": -3.55, "height_over_the_edge's_row_A": 1.88, "most_displaced_atom_of_the_slab": "Ni, by 0.03 Å", "adatom's_Bader_charge_e": 0.08, "adatom's_Hirshfeld_moment_muB_along_the_top_layer's": 0.89, "change_in_the_work_function_eV": -0.33, "atoms_around_the_adatom_A": "Ni 0.00 0.00 0.00; Ni -1.28 0.35 -1.91; Ni 1.28 0.35 -1.91; Ni 0.00 -1.80 -1.48; Ni 0.00 2.46 -2.32; Ni -2.51 -1.77 -1.48; Ni 2.51 -1.77 -1.48; Ni 0.00 0.65 -4.05; Ni -1.25 -1.49 -3.64; Ni 1.26 -1.49 -3.64"}, "saddle on the terrace": {"energy_over_the_terrace_site_eV": 0.096, "nearest_neighbours_A": "2 Ni at 2.27, 1 Ni at 2.71, 1 Ni at 2.72", "distance_beyond_the_edge's_row_A": -3.17, "height_over_the_edge's_row_A": 1.85, "most_displaced_atom_of_the_slab": "Ni, by 0.11 Å", "adatom's_Bader_charge_e": 0.07, "adatom's_Hirshfeld_moment_muB_along_the_top_layer's": 0.89, "change_in_the_work_function_eV": -0.32, "adatom's_rough_share_of_the_motion_along_the_path": 0.93, "atoms_around_the_adatom_A": "Ni 0.00 0.00 0.00; Ni 0.66 0.76 -2.03; Ni -0.67 -1.48 -1.59; Ni 1.83 -1.35 -1.47; Ni -1.83 0.70 -1.89; Ni 0.63 -3.48 -1.18; Ni -0.63 2.85 -2.39; Ni -3.16 -1.40 -1.55; Ni 3.16 0.73 -1.97; Ni 0.63 -1.12 -3.70; Ni -1.91 -3.52 -1.20; Ni 1.90 2.85 -2.41"}, "site at the brink": {"energy_over_the_terrace_site_eV": -0.003, "nearest_neighbours_A": "1 Ni at 2.30, 1 Ni at 2.33, 1 Ni at 2.34", "distance_beyond_the_edge's_row_A": -0.71, "height_over_the_edge's_row_A": 1.84, "most_displaced_atom_of_the_slab": "Ni, by 0.04 Å", "adatom's_Bader_charge_e": 0.03, "adatom's_Hirshfeld_moment_muB_along_the_top_layer's": 0.91, "change_in_the_work_function_eV": -0.31, "atoms_around_the_adatom_A": "Ni 0.00 0.00 0.00; Ni 0.00 1.04 -2.05; Ni -1.26 -1.09 -1.63; Ni 1.27 -1.09 -1.63; Ni -2.51 1.01 -2.01; Ni 2.51 1.01 -2.01; Ni 0.00 -0.87 -3.74; Ni -1.26 3.13 -2.45; Ni 1.27 3.13 -2.45"}, "saddle of the descent by a hop": {"energy_over_the_terrace_site_eV": 0.574, "nearest_neighbours_A": "2 Ni at 2.25", "distance_beyond_the_edge's_row_A": 0.98, "height_over_the_edge's_row_A": 1.59, "most_displaced_atom_of_the_slab": "Ni, by 0.06 Å", "adatom's_Bader_charge_e": 0.04, "adatom's_Hirshfeld_moment_muB_along_the_top_layer's": 0.99, "change_in_the_work_function_eV": -0.3, "adatom's_rough_share_of_the_motion_along_the_path": 0.96, "atoms_around_the_adatom_A": "Ni 0.00 0.00 0.00; Ni -1.30 0.63 -1.73; Ni 1.30 0.63 -1.73; Ni 0.00 2.70 -2.10; Ni -1.26 -1.28 -3.31; Ni 1.26 -1.28 -3.31; Ni 0.00 0.84 -3.82"}, "saddle of the descent by exchange": {"energy_over_the_terrace_site_eV": 0.403, "nearest_neighbours_A": "1 Ni at 2.25, 1 Ni at 2.32, 1 Ni at 2.41, 1 Ni at 2.52", "distance_beyond_the_edge's_row_A": -0.53, "height_over_the_edge's_row_A": 1.22, "most_displaced_atom_of_the_slab": "Ni, by 1.28 Å, with its neighbours 1 Ni at 2.23, 1 Ni at 2.25, 1 Ni at 2.32, 1 Ni at 2.54, 1 Ni at 2.60 Å", "adatom's_Bader_charge_e": -0.02, "adatom's_Hirshfeld_moment_muB_along_the_top_layer's": 0.88, "change_in_the_work_function_eV": -0.1, "adatom's_rough_share_of_the_motion_along_the_path": 0.37, "atoms_around_the_adatom_A": "Ni 0.00 0.00 0.00; Ni -0.83 -1.87 -0.96; Ni 1.08 1.40 -1.50; Ni -1.44 1.31 -1.42; Ni 2.19 -0.71 -1.02; Ni -2.83 -0.71 -1.02; Ni 1.04 -0.57 -3.12; Ni -1.43 -0.59 -3.06; Ni -0.20 1.58 -3.58; Ni -0.20 3.44 -1.88; Ni -0.11 -2.79 -2.86; Ni 3.56 1.33 -1.46"}, "site at the step's foot": {"energy_over_the_terrace_site_eV": -0.807, "nearest_neighbours_A": "2 Ni at 2.36, 2 Ni at 2.45, 1 Ni at 2.48", "distance_beyond_the_edge's_row_A": 2.14, "height_over_the_edge's_row_A": -0.04, "most_displaced_atom_of_the_slab": "Ni, by 0.05 Å", "adatom's_Bader_charge_e": 0.03, "adatom's_Hirshfeld_moment_muB_along_the_top_layer's": 0.86, "change_in_the_work_function_eV": -0.09, "atoms_around_the_adatom_A": "Ni 0.00 0.00 0.00; Ni 1.29 0.17 -1.97; Ni -1.29 0.17 -1.97; Ni 1.26 2.07 -0.36; Ni -1.26 2.07 -0.36; Ni 0.00 -1.94 -1.54; Ni 0.00 2.32 -2.45; Ni 2.52 -1.95 -1.57; Ni -2.52 -1.95 -1.57; Ni 0.00 0.50 -4.15"}, "saddle along the step's foot": {"energy_over_the_terrace_site_eV": -0.394, "nearest_neighbours_A": "1 Ni at 2.25, 3 Ni at 2.48", "distance_beyond_the_edge's_row_A": 2.61, "height_over_the_edge's_row_A": -0.1, "most_displaced_atom_of_the_slab": "Ni, by 0.17 Å", "adatom's_Bader_charge_e": 0.07, "adatom's_Hirshfeld_moment_muB_along_the_top_layer's": 0.88, "change_in_the_work_function_eV": -0.13, "adatom's_rough_share_of_the_motion_along_the_path": 0.91, "atoms_around_the_adatom_A": "Ni 0.00 0.00 0.00; Ni 0.00 0.66 -2.15; Ni 0.00 2.45 -0.42; Ni 1.25 -1.47 -1.56; Ni -1.25 -1.47 -1.56; Ni 2.51 0.63 -1.96; Ni -2.51 0.63 -1.96; Ni 2.51 2.54 -0.40; Ni -2.51 2.54 -0.40; Ni 0.00 -3.62 -1.19; Ni 1.27 2.78 -2.49; Ni -1.27 2.78 -2.49; Ni 0.00 -1.17 -3.78"}}, "clean_surface": {"work_function_eV": {"RPBE": 4.68, "r²SCAN+rVV10": 4.78}, "largest_Hirshfeld_moment_of_an_atom_muB": {"RPBE": 0.77, "r²SCAN+rVV10": 0.92}}, "free_atom": {"moment_muB": {"RPBE": 2.0, "r²SCAN+rVV10": 2.0}}, "run_times": ["r²SCAN+rVV10 relaxation of a bulk metal in the DFT code (1 atoms): 9 s on 8 vCPUs (AMD EPYC).", "r²SCAN+rVV10 relaxation of a clean slab (80 atoms): 1,512 s on 16 vCPUs (Intel Xeon 6975P-C).", "RPBE relaxation of a bulk metal in the DFT code (1 atoms): 8 s on 8 vCPUs (AMD EPYC).", "RPBE relaxation of a clean slab, 2 runs (80 atoms): 69 to 337 s each on 16 vCPUs (AMD EPYC).", "search for sites and paths on the learned potential PET-OMat-S v1.0.0 (81 atoms): 172 s on 8 vCPUs (AMD EPYC).", "RPBE single points that steer the search in the DFT code, 7 runs (81 atoms): 83 to 430 s each on 16 vCPUs (AMD EPYC, Intel Xeon, Intel Xeon 6975P-C).", "search for sites and paths on the learned potential PET-OMat-S v1.0.0, corrected to the DFT points so far, 3 runs (81 atoms): 183 to 230 s each on 8 vCPUs (AMD EPYC).", "RPBE points that settle a minimum, and its search for lower states, in the DFT code, 5 runs (81 atoms): 302 to 792 s each on 16 vCPUs (AMD EPYC, Intel Xeon, Intel Xeon 6975P-C).", "RPBE points that settle a saddle, and its search for lower states, in the DFT code, 4 runs (81 atoms): 514 to 1,219 s each on 16 vCPUs (AMD EPYC, Intel Xeon, Intel Xeon 6975P-C).", "RPBE single point of a clean slab, with the search for lower states, in the DFT code (80 atoms): 314 s on 16 vCPUs (AMD EPYC).", "RPBE states of a free atom in the DFT code (1 atoms): 18 s on 8 vCPUs (AMD EPYC).", "RPBE single points for the adatom's vibrations in the DFT code, 6 runs (81 atoms): 390 to 1,329 s each on 16 vCPUs (AMD EPYC, Intel Xeon).", "r²SCAN+rVV10 single point of a clean slab, with the search for lower states, in the DFT code (80 atoms): 855 s on 16 vCPUs (Intel Xeon).", "r²SCAN+rVV10 states of a free atom in the DFT code (1 atoms): 150 s on 8 vCPUs (AMD EPYC).", "r²SCAN+rVV10 points that settle a minimum, and its search for lower states, in the DFT code, 3 runs (81 atoms): 1,104 to 1,310 s each on 16 vCPUs (AMD EPYC, Intel Xeon 6975P-C).", "r²SCAN+rVV10 points that settle a saddle, and its search for lower states, in the DFT code, 4 runs (81 atoms): 1,548 to 3,489 s each on 16 vCPUs (Intel Xeon, Intel Xeon 6975P-C)."]}